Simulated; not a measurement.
{"formula": "PuPt5", "space_group": "P6/mmm", "property": "surface energy and work function", "of": {"face": "(0 0 0 1)", "terminations": ["3 Pt, with PuPt2 at 2.20 Å beneath it as cut", "PuPt2, with 3 Pt at 2.20 Å beneath it as cut"]}, "method": {"name": "r²SCAN on a slab", "program": "dft", "known_error": "In our r²SCAN tests on four faces of Fe and Ni, work functions were 0.25 to 1.0 eV too low, and Fe's mean surface energy matched measurement; other magnets' are untested."}, "notes": ["The slab was started in the crystal's magnetic order, and no other was tried at the face.", "Its f electrons can settle in other orbitals than the crystal's, which isn't checked directly. In our tests that moved a metal's surface energy by about 0.1 J/m², and made an oxide's far too high.", "The surface stress is rough: in our test on one face of a metal, it went from 0.8 to 1.9 N/m with the mesh and the thickness.", "The moments are sizes, for each element's outermost atoms, however deep those lie. Each is within a sphere whose radius is about 0.4 of its atom's shortest bond, so a change in that bond at the face changes the value by that alone.", "The cut breaks 24.1 Pt–Pt (2.69 to 2.70 Å) and 24.1 Pu–Pt (3.46 to 3.47 Å) bonds per nm², for the two new faces together.", "The slab's two sides differ, so its energy and stress are their means, and any pair of numbers is in the order of the terminations.", "The slab is bare and stoichiometric. A learned potential (PET-OMat) chose its cut and starting positions, from which r²SCAN relaxed it, with its middle held. A reconstruction may have been missed, and no other thickness was tried.", "The values leave out spin–orbit coupling.", "The remaining notes are on the crystal's structure and ground state.", "A partly filled 5f shell has several states in r²SCAN, and a calculation can end in one that is up to 0.1 eV per atom above the lowest, with another gap and another ranking of the magnetic orders. In our tests, r²SCAN's volumes for metals with moments on plutonium ran from 6% too small to 10% too large.", "The ground state's moments on plutonium are the spins alone, without the orbital moments that spin–orbit coupling brings. The real moments on plutonium, and their order, may be quite different, and in many such metals they vanish.", "DFT can miss strong correlation in the 5f bands of plutonium, so the real states at the Fermi level may be quite different.", "r²SCAN can give a metal moments that are too large, or that the real one lacks, and can choose the wrong order."], "caution": "Some of these results are doubtful; see the notes after them.", "structure": {"cell": {"a": 5.359, "c": 4.41}, "sites": [["Pu", "1a", 0, 0, 0], ["Pt", "2c", "1/3", "2/3", 0], ["Pt", "3g", 0.5, 0, 0.5]], "relaxed_in": "r²SCAN", "starting_structure": "a calculated one from the Materials Project", "slab": {"atoms": 36, "thickness_A": 13.2, "surface_cell": {"a": 5.34, "b": 9.31, "gamma": 90.0}}}, "values": {"mean_surface_energy_J_per_m2": 1.88, "work_function_eV": [5.5, 4.71], "mean_tensile_surface_stress_averaged_over_directions_N_per_m": 2.5, "outer_atoms_move_out_from_slab_middle_A": [{"Pt": -0.06}, {"Pt": 0.05, "Pu": -0.31}], "moment_within_spheres_of_topmost_atoms_μB": [{"Pu": 4.78}, {"Pu": 4.82}], "their_moment_within_spheres_in_the_crystal_μB": [{"Pu": 4.85}, {"Pu": 4.85}]}, "ground_state": {"method": "r²SCAN", "program": "dft", "energy_above_hull_meV_per_atom": 0, "magnetic_order": "antiferromagnetic"}, "notes_on_the_results": {"notes": ["The final run, on a finer mesh than the relaxation's, leaves forces of up to 0.11 eV/Å, so the moves are rough.", "The remaining notes are on the crystal's structure and ground state.", "In its magnetic order, a distortion strains the crystal by up to 0.3% and shifts atoms by up to 0.01 Å, which is averaged out in the structure that is given.", "Spin–orbit coupling takes the ground state's density of states at the Fermi level from 0.87 to 1.20 per eV per atom. So large a change may come from a sharp peak, and is then unreliable."]}, "run_times": {"this_property": ["The learned potential PET-OMat, first guess at the structure, which DFT may not use (12 atoms): 8 s on 4 vCPUs (AMD EPYC).", "The learned potential PET-OMat, screening and relaxations of candidate slabs, 3 runs (at most 96 atoms): from 48 s (1 face) to 5.1 min (12 faces) on 16 vCPUs, summing to 7.0 min.", "r²SCAN relaxation in a fixed cell, with its SCF unconverged, 2 runs (spin-polarised, cell with vacuum): 11 min (24 atoms, 49 k-points) and 28 min (36 atoms, 36 k-points) on 16 vCPUs (AMD EPYC).", "r²SCAN relaxation in a fixed cell, unfinished (36 atoms, 36 k-points, spin-polarised, cell with vacuum): 5.0 h on 32 vCPUs (AMD EPYC).", "r²SCAN relaxation in a fixed cell, 2 runs (spin-polarised, cell with vacuum): 56 min (36 atoms, 28 k-points, 10 steps) and 2.0 h (48 atoms, 21 k-points, 7 steps) on 16 vCPUs (AMD EPYC).", "r²SCAN relaxation in a fixed cell (24 atoms, 49 k-points, spin-polarised, cell with vacuum, 6 steps): 52 min on 32 vCPUs (Intel Xeon).", "r²SCAN single point, 2 runs (spin-polarised): 2.0 min (12 atoms, 11×11×11 k-mesh) and 42 min (36 atoms, 66 k-points, cell with vacuum) on 16 vCPUs (AMD EPYC).", "r²SCAN single point, 2 runs (spin-polarised): 6.9 min (24 atoms, 121 k-points, cell with vacuum) and 38 min (12 atoms, 990 k-points) on 32 vCPUs.", "r²SCAN single point, with its SCF unconverged (12 atoms, 990 k-points, spin-polarised): 12 min on 16 vCPUs (AMD EPYC).", "r²SCAN single point, with its SCF unconverged, 2 runs (48 atoms, 55 k-points, spin-polarised, cell with vacuum): 66 min to 1.9 h each on 32 vCPUs (AMD EPYC).", "r²SCAN single point, out of memory (48 atoms, 55 k-points, spin-polarised, cell with vacuum): 5 s on 32 vCPUs (AMD EPYC).", "Together these used 381 vCPU-hours.", "These runs were for 4 cuts of its faces together."]}}